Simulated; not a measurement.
{"subject": "Diffusion of one S adatom on Pt(100)", "series": ["Adatoms on Pt(100), in which the adatom changes", "S adatoms on metals' fcc (100) faces, in which the substrate's metal changes"], "substrate": "The cell has Pt₈₀ and one adatom, in 11.10 × 11.10 Å at 90°, and is 23.4 Å high. It was cut from the fcc crystal (a = 3.926 Å in r²SCAN+rVV10), with close-packed rows along x, and its lowest 32 atoms are held. The clean slab was relaxed in each semilocal method, also from one random shake, which found nothing lower by over 0.02 eV. No other reconstruction was tried, whatever the real face does.", "method": {"r²SCAN+rVV10": "Plane-wave PAW in the DFT code, with a cutoff of 570 eV (the middle of a smooth one), 3 × 3 k-points centred on Γ, Gaussian smearing of 0.15 eV extrapolated to zero, and a dipole correction. Sites and saddles were run without spin, unless a test of each found a lower magnetic state. Each site and saddle is converged to 0.03 eV/Å on DFT's own forces, and each saddle's DFT curvature along its path is negative or nearly zero, unless a doubt says otherwise. Forces had an SCF tolerance of 1e-6 eV an atom, which is looser than the default. Each energy had the default, and the program's search for lower electronic states.", "PBEsol": "Converged in the same way at its own lattice constant (-0.2%), with a cutoff of 420 eV. Its points began at r²SCAN+rVV10's, and it had no search of its own for other sites or paths.", "RPBE": "Converged in the same way at its own lattice constant (+1.7%), with a cutoff of 420 eV. Its points began at r²SCAN+rVV10's, and it had no search of its own for other sites or paths.", "search": "The learned potential PET-MAD-S v1.6.0, corrected to this case's 8 r²SCAN+rVV10 points, proposed the structures. From 5 unlike places it found 1 site and traced 1 path between sites. Exchange with the surface's atoms isn't covered. Every energy here is DFT's, but which sites a saddle joins, and the stability of each point in other directions, rest on that corrected potential.", "left_out": "The energies have no zero-point or thermal part, and no spin–orbit coupling. The cell is neutral, and the surface has no defects but those named."}, "known_errors": ["Against 87 measured barriers on flat faces, mostly of metals, r²SCAN+rVV10's median error is 26% (0.08 eV), more often too high than too low, which misses our mark of 20%. Between cases that share an adatom or a substrate and differ by over 0.1 eV, it has the right order in 169 of 186 pairs, with a mean error of 47% of the mean difference. The measurements have errors too, and those of different laboratories sometimes differ severalfold. On the 67 that all three have, the median errors are 25% in r²SCAN+rVV10, 26% in PBEsol and 19% in RPBE.", "Against 26 measured adsorption energies of metal atoms, nearly all on metals, r²SCAN+rVV10's median error is 26% (0.53 eV; always guessing the measured median gives 15%), and it binds too strongly in 21. That misses our mark of 10%.", "A harder search from other starts, begun on another potential, was made for 24 random cases of this sort. It changed none of 31 barriers by over 0.03 eV, and 2 more had a value in only one of the searches. Rearranged structures are only met by chance, and it met one over 0.1 eV below the usual search's lowest in 1 of those cases. In one its lowest site was 1.6 eV (20%) higher.", "In 15 random cases on flat metals, two more layers with a finer k-mesh and more vacuum changed barriers by a mean of 0.01 eV (2% of their mean size) and at most 0.03 eV, and adsorption energies by a mean of 0.04 eV (1% or less of their mean size) and at most 0.14 eV. In 1 case the larger cell gave no barrier. In one more the two cells' lowest sites were unlike structures, 2.8 eV apart.", "In 11 random cases on flat metals, a wider cell changed barriers by a mean of 0.01 eV (3% of their mean size) and at most 0.07 eV, and adsorption energies by a mean of 0.04 eV (1% of their mean size) and at most 0.11 eV. In one more the two cells' lowest sites were unlike structures, 1.1 eV apart."], "meanings": "An adsorption energy is from the clean slab and the free atom, and is negative where the atom binds. A barrier for hopping is the highest saddle on the lowest route that was found from the adatom's lowest site to a copy of it, less that site's energy. A structure counts as rearranged, and not as a site, if an atom of the slab has left its place, or if the adatom lies over 2 Å below where it would touch the slab from above (by covalent radii).", "energies_eV": {"barrier for hopping, in the easiest direction": {"r²SCAN+rVV10": 0.933, "PBEsol": 1.024, "RPBE": 0.79}, "adsorption energy": {"r²SCAN+rVV10": -5.98, "PBEsol": -6.308, "RPBE": -5.115}}, "agreement_between_methods": ["The barrier for hopping spans 0.234 eV among these 3 methods, or 26% of their mean size.", "The adsorption energy spans 1.193 eV among these 3 methods, or 21% of their mean size.", "They agree on the sign of each energy that more than one of them gives."], "rates_per_second": {"about": "At 25, 100, 250 and 400 °C, for crossing one copy of that saddle from the site that its barrier counts from, by transition-state theory with no tunnelling or recrossing. Every method takes r²SCAN+rVV10's prefactors, which treat the adatom alone, on a held slab, as a quantum harmonic oscillator. The prefactors haven't been checked against measurements, and an error of 0.1 eV in a barrier changes a rate 49-fold at 25 °C and 5.6-fold at 400 °C.", "hopping, in the easiest direction": {"prefactor": "3.8e12, 3.9e12, 3.9e12, 4.0e12 (from vibrations of 7.0, 7.0 and 8.6 THz at the site, and 9.9 and 10.6 THz across the saddle)", "r²SCAN+rVV10": "6.5e-4, 9.7e-1, 4.0e3, 4.1e5", "PBEsol": "1.9e-5, 5.8e-2, 5.4e2, 8.5e4", "RPBE": "1.7e-1, 8.3e1, 9.7e4, 4.8e6", "fastest_over_slowest": "9.0e3, 1.4e3, 1.8e2, 56"}}, "routes_in_r²SCAN+rVV10": {"barrier for hopping, in the easiest direction": "Routes of this height span the whole plane. On the corrected potential one of them has 1 move, of 2.8 Å, and advances by (2.8, 0.0) Å."}, "sites_and_saddles_in_r²SCAN+rVV10": {"lowest site": {"place": "a fourfold hollow", "nearest_neighbours_A": "4 Pt at 2.35", "height_over_the_clean_slab's_outermost_atom_A": 1.32, "most_displaced_atom_of_the_slab": "Pt, by 0.11 Å", "adatom's_Bader_charge_e": -0.14, "adatom's_Hirshfeld_moment_muB": 0.0, "change_in_the_work_function_eV": -0.07, "atoms_around_the_adatom_A": "S 0.00 0.00 0.00; Pt -1.42 1.42 -1.22; Pt 1.42 -1.42 -1.22; Pt 1.42 1.42 -1.22; Pt -1.42 -1.42 -1.22; Pt 0.00 0.00 -3.28"}, "saddle of the hop": {"energy_over_the_lowest_site_eV": 0.933, "place": "a bridge", "nearest_neighbours_A": "2 Pt at 2.19", "height_over_the_clean_slab's_outermost_atom_A": 1.71, "most_displaced_atom_of_the_slab": "Pt, by 0.20 Å", "adatom's_Bader_charge_e": -0.11, "adatom's_Hirshfeld_moment_muB": 0.0, "change_in_the_work_function_eV": -0.07, "adatom's_rough_share_of_the_motion_along_the_path": 0.94, "atoms_around_the_adatom_A": "S 0.00 0.00 0.00; Pt -1.53 0.00 -1.57; Pt 1.53 0.00 -1.57; Pt -1.40 2.82 -1.70; Pt 1.40 2.82 -1.70; Pt -1.40 -2.82 -1.70; Pt 1.40 -2.82 -1.70; Pt 0.00 1.37 -3.58; Pt 0.00 -1.37 -3.58"}}, "clean_surface": {"work_function_eV": {"r²SCAN+rVV10": 5.83, "PBEsol": 5.8, "RPBE": 5.51}, "top_layer's_d_band_centre_from_the_Fermi_level_eV": {"r²SCAN+rVV10": {"Pt": -2.22}}}, "free_atom": {"moment_muB": {"r²SCAN+rVV10": 2.0, "PBEsol": 2.0, "RPBE": 2.0}}, "run_times": ["r²SCAN+rVV10 relaxation of a bulk metal in the DFT code (1 atoms): 10 s on 8 vCPUs (AMD EPYC).", "r²SCAN+rVV10 relaxation of a clean slab (80 atoms): 942 s on 16 vCPUs (AMD EPYC).", "search for sites and paths on the learned potential PET-MAD-S v1.6.0 (81 atoms): 63 s on 8 vCPUs (Intel Xeon).", "r²SCAN+rVV10 single points that steer the search in the DFT code (81 atoms): 20 s on one H100.", "search for sites and paths on the learned potential PET-MAD-S v1.6.0, corrected to the DFT points so far, 2 runs (81 atoms): 175 to 180 s each on 8 vCPUs (AMD EPYC, Intel Xeon).", "r²SCAN+rVV10 points that settle a minimum, and its search for lower states, in the DFT code (81 atoms): 58 s on one H100.", "r²SCAN+rVV10 points that settle a saddle, and its search for lower states, in the DFT code (81 atoms): 64 s on one H100.", "r²SCAN+rVV10 single point of a clean slab, with the search for lower states, in the DFT code (80 atoms): 872 s on 16 vCPUs (AMD EPYC).", "r²SCAN+rVV10 states of a free atom in the DFT code (1 atoms): 321 s on 8 vCPUs (AMD EPYC).", "r²SCAN+rVV10 single points for the adatom's vibrations in the DFT code, 2 runs (81 atoms): 29 to 33 s each on one H100.", "PBEsol relaxation of a bulk metal in the DFT code (1 atoms): 7 s on 8 vCPUs (AMD EPYC).", "PBEsol relaxation of a clean slab, 2 runs (80 atoms): 21 to 359 s each on 16 vCPUs (AMD EPYC).", "PBEsol single point of a clean slab, with the search for lower states, in the DFT code (80 atoms): 288 s on 16 vCPUs (AMD EPYC).", "PBEsol states of a free atom in the DFT code (1 atoms): 37 s on 8 vCPUs (AMD EPYC).", "PBEsol points that settle a minimum, and its search for lower states, in the DFT code (81 atoms): 33 s on one H100.", "PBEsol points that settle a saddle, and its search for lower states, in the DFT code (81 atoms): 44 s on one H100.", "RPBE relaxation of a bulk metal in the DFT code (1 atoms): 8 s on 8 vCPUs (AMD EPYC).", "RPBE relaxation of a clean slab, 2 runs (80 atoms): 20 to 306 s each on 16 vCPUs (AMD EPYC).", "RPBE single point of a clean slab, with the search for lower states, in the DFT code (80 atoms): 298 s on 16 vCPUs (AMD EPYC).", "RPBE states of a free atom in the DFT code (1 atoms): 31 s on 8 vCPUs (AMD EPYC).", "RPBE points that settle a minimum, and its search for lower states, in the DFT code (81 atoms): 34 s on one H100.", "RPBE points that settle a saddle, and its search for lower states, in the DFT code (81 atoms): 46 s on one H100."]}